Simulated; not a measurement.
{"formula": "GaZrMoO6", "space_group": "P4_2nm", "property": "band gap", "method": {"name": "HSE06, without phonons or spin–orbit coupling", "program": "dft", "known_error": "In our one test on a magnet of a 4d or 5d metal HSE06's gap was about 2 eV wider than the measured one, and in 44 magnetic insulators of 3d metals it missed by 0.7 eV on average."}, "notes": ["An atomic sphere holds only a third to three quarters of a 4d or 5d ion's spin.", "The remaining notes are on the crystal's structure and ground state.", "The gap in r²SCAN+U may be too narrow, but a U on Mo or W can also open a gap in a crystal that is really a metal.", "r²SCAN+U can choose the wrong magnetic order, or give one to a crystal that really has none.", "A U can give moments to a compound with one d electron that really has none, as it does the metal SrVO₃, and VO₂, whose ions really pair."], "caution": "Some of these results are doubtful; see the notes after them.", "values": {"band_gap_eV": 2.31, "gap_type": "direct", "valence_top_at": "R", "conduction_bottom_at": "R", "least_direct_gap_eV": 2.31, "sizes_of_the_largest_moments_within_atomic_spheres_μB": {"Mo": 0.52}}, "structure": {"cell": {"a": 4.663, "c": 9.373}, "sites": [["Ga", "2a", 0, 0, 0], ["Zr", "2a", 0, 0, 0.3385], ["Mo", "2a", 0, 0, 0.6686], ["O", "4c", 0.1868, 0.1868, 0.833], ["O", "4c", 0.2026, 0.2026, 0.5049], ["O", "4c", 0.2088, 0.2088, 0.1598]], "relaxed_in": "r²SCAN+U (U = 2.7 eV on Mo)", "starting_structure": "a calculated one from the Alexandria database"}, "ground_state": {"method": "r²SCAN+U", "program": "dft", "energy_above_hull_meV_per_atom": 61, "band_gap_eV": 1.99, "magnetic_order": "antiferromagnetic"}, "notes_on_the_results": {"notes": ["HSE06 can hold up moments and open a false gap in a compound of a 4d or 5d metal that is really a metal, as many ruthenates and molybdates are."]}, "run_times": {"this_property": ["HSE06 single point with band energies, 2 runs (18 atoms, 75 k-points, bands at 6 k-points, spin-polarised): 59 to 67 s each on 16 vCPUs (AMD EPYC).", "PBEsol+U single point, 2 runs (18 atoms, 16 k-points, spin-polarised): 10 to 11 s each on 4 vCPUs (AMD EPYC).", "PBEsol+U search for the lowest filling of the orbitals (18 atoms, 16 k-points, spin-polarised, light settings): 61 s on 4 vCPUs (AMD EPYC).", "Together these used 39 vCPU-minutes."]}}